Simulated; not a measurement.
{"formula": "Ba4Sr3Ca", "space_group": "C2/m", "property": "electric field gradients and quadrupole couplings", "method": {"name": "r²SCAN", "program": "dft", "known_error": "In our tests on 74 crystals, none a known magnet or with a U, 83 quadrupole couplings lay typically 10% from the measured ones, but small ones can be far off, and in four salts with nearly degenerate d orbitals Fe's Mössbauer splittings were mostly 1.6 to 3 times too large."}, "caution": "Some of these results are doubtful; see the notes after them.", "structure": {"cell": {"a": 29.521, "b": 4.439, "c": 7.623, "beta": 105.03}, "sites": [["Ba", "4i", 0.2515, 0, 0.2518], ["Ba", "4i", 0.3794, 0, 0.0416], ["Sr", "2a", 0, 0, 0], ["Sr", "4i", 0.1178, 0, 0.4582], ["Ca", "2d", 0, 0.5, 0.5]], "relaxed_in": "r²SCAN", "starting_structure": "a calculated one from the Alexandria database"}, "values": {"sites": null}, "ground_state": {"method": "r²SCAN", "program": "dft", "energy_above_hull_meV_per_atom": 6, "magnetic_order": "antiferromagnetic"}, "notes_on_the_results": {"notes": ["The run for the nuclei lost most of the crystal's weak moments, so its values aren't those of the magnetic state.", "The gradients are for atoms at rest. Vzz is the tensor's principal value of largest size, in 10²¹ V/m², and η its asymmetry. C_Q is the size of eQVzz/h, for ¹³⁷Ba, which has spin 3/2 and Q = +236 mb (Stone, IAEA, INDC(NDS)-0833, 2021). A site's number counts its element's sites in the structure's order. None is given as a value, since a gradient at Ba didn't settle.", "The gradient at Ba1 didn't settle, since its Vzz of about −3.35 changes by 2.73 on a coarser mesh of k-points.", "The gradient at Ba2 didn't settle, since its Vzz of about −2.12 changes by 1.11 on a coarser mesh of k-points.", "Vzz at other sites: Sr1 +1.91, Sr2 +0.53 (with η = 0.91, so of unsure sign), Ca +0.28. Vzz at Sr and Ca is unsure, since it changes much with the k-points.", "At another element's site that isn't called unsure, a coarser mesh of k-points may change the gradient by up to a quarter, or by 0.04 × 10²¹ V/m² where it is small.", "The remaining notes are on the crystal's structure and ground state.", "DFT often gives a metal weak moments that the real one lacks, so this one's may not be real."]}, "run_times": {"this_property": ["r²SCAN single point with electric field gradients, 2 runs (8 atoms, spin-polarised): 19 min (960 k-points) and 26 min (405 k-points) on 16 vCPUs (AMD EPYC)."]}}